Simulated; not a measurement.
{"formula": "LaIrSi", "space_group": "P2_13", "property": "Bader charges", "method": {"name": "r²SCAN, with Bader's analysis of the density", "program": "our DFT code", "known_error": "In our tests on over 100 crystals, our DFT code's and VASP's mean charges of an element differed by 0.01 e in the median, and by about 0.3 e at most, in perchlorates, where our DFT code's match a calculation with all the electrons."}, "notes": ["A Bader charge is not an oxidation state: in a salt it's usually smaller, and in an alloy it also counts how the atoms share the space.", "Our own script averages the atoms' charges, and gives any maximum of the density on a bond between two like atoms of a non-metal or metalloid to those atoms.", "Electrons between the atoms, as in an electride, count as an atom's unless the density has a maximum there.", "The values leave out spin–orbit coupling."], "caution": "The crystal's structure or ground state is in some doubt; see the notes after the results.", "structure": {"cell": {"a": 6.412}, "sites": [["La", "4a", 0.1114, 0.1114, 0.1114], ["Ir", "4a", 0.8247, 0.8247, 0.8247], ["Si", "4a", 0.4069, 0.4069, 0.4069]], "relaxed_in": "r²SCAN", "starting_structure": "a measured one from the Crystallography Open Database"}, "values": {"mean_charges_e": {"La": 1.57, "Ir": -2.41, "Si": 0.83}, "mean_basin_volumes_Å3": {"La": 22.2, "Ir": 29.3, "Si": 14.4}}, "ground_state": {"method": "r²SCAN", "program": "our DFT code", "energy_above_hull_meV_per_atom": 0, "magnetic_order": "none"}, "notes_on_the_results": {"notes": ["The remaining notes are on the crystal's structure and ground state.", "Learned potentials relaxed some other structures of this formula and put them higher, and DFT didn't calculate them, so one may still be lower."]}, "run_times": {"this_property": ["Our DFT code, r²SCAN single point with Bader charges (12 atoms, 432 k-points): 24 s on 4 vCPUs (AMD EPYC)."]}}